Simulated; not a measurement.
{"formula": "Sc5Au3", "space_group": "P6_3/mcm", "property": "Mössbauer parameters", "of": {"nucleus": "197Au"}, "method": {"name": "r²SCAN", "program": "dft", "known_error": "Those of linear gold(I) were 11 to 38% too small, and those of square-planar gold(III) up to 1.9 mm/s off, most of all where the measured one is near zero."}, "notes": ["Spin–orbit coupling is left out, which can move the gradients at and beside Au. In our tests it moved some heavy elements' by next to nothing, and Bi's in Bi₂Se₃ by over half.", "The line was fitted to shifts from −1.47 to +2.45 mm/s, so one outside that range may be further off."], "structure": {"cell": {"a": 8.269, "c": 5.588}, "sites": [["Sc", "4d", "1/3", "2/3", 0], ["Sc", "6g", 0.2428, 0, 0.25], ["Au", "6g", 0.6023, 0, 0.25]], "relaxed_in": "r²SCAN", "starting_structure": "a calculated one from the Alexandria database"}, "values": {"sites": {"Au": {"isomer_shift_mm_per_s": null, "quadrupole_splitting_mm_per_s": 1.64, "Vzz_1e21_V_per_m2": 14.8, "asymmetry": 0.55, "Vzz_axis": "along c"}}}, "ground_state": {"method": "r²SCAN", "program": "dft", "energy_above_hull_meV_per_atom": 62, "magnetic_order": "none"}, "notes_on_the_results": {"notes": ["The parameters are for atoms at rest. Velocities are for the γ ray of 77.3 keV. The splitting has the sign of eQVzz, for the ground level's tabulated quadrupole moment Q of +547 mb (Stone, IAEA, INDC(NDS)-0833, 2021).", "At Au the isomer shift comes out as +6.43 mm/s.", "By Löwdin's projections in the DFT code, Au's d orbitals hold 9.55 electrons, and dxy + dx²−y² − (dxz + dyz)/2 − dz² is −0.03, with z along the axis of Vzz. These counts move charge from anions to cations, so they compare only between sites with like neighbours, and to about 0.03 electron. A positive imbalance makes Vzz more positive, but uneven p orbitals, which aren't counted, often outweigh it.", "The isomer shift is against a source in Pt, from the density at the nucleus by a straight line that is fitted to the measured shifts of 12 sites. It misses those by nearly a fifth of their range, so the shift isn't given as a value."]}, "run_times": {"this_property": ["r²SCAN single point with electric field gradients (16 atoms, 768 k-points): 1.9 min on 4 vCPUs (Intel Xeon).", "r²SCAN single point with electric field gradients on a coarser k-mesh as a check (16 atoms, 324 k-points): 72 s on 4 vCPUs (Intel Xeon).", "r²SCAN single point (16 atoms, 324 k-points): 86 s on 4 vCPUs (Intel Xeon).", "Together these used 18 vCPU-minutes."]}}